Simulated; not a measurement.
{"formula": "LaY6Te8", "space_group": "Fm-3m", "property": "orbital make-up of the electronic states", "method": {"name": "r²SCAN+rVV10, with Löwdin's projections of the states", "program": "our DFT code", "known_error": "In our tests on 61 crystals, our DFT code and VASP agreed within 0.05 eV on a centre and 1 point on a share nine times in ten, but another choice of orbitals often changes a share by 10 to 60% of itself, and typically moves a centre by 0.1 eV, or by 0.3 for an early metal's d and 0.7 for a metal's p."}, "notes": ["Our DFT code projects the states on free atoms' orbitals, made orthogonal by Löwdin's method, and our own script averages over energy, so counts and shares are approximate.", "A shell's centre is the mean energy of the middle 80% of its filled states, over all its element's atoms, and its marks are the means around their 10% and 90% points. Its count includes its share of the bonds, so a formally empty shell has one too.", "Energies are from the Fermi level, and states are counted down to −12 eV, or −17 for La 5d, Y 4d, Te 5s and Te 5p. A shell may have gaps between its marks, so its centre is a mean and needn't be a level. Weight in a distant band can pull a mark far out, and the centre too.", "Densities of states are of both spins, and are converged to about 5%, except beside narrow peaks and in dips. Those at the Fermi level are averaged over about 0.1 eV, so beside a steep edge they take in its tail.", "The rest of the states lies in shells that aren't named, such as most elements' outer s, or in no orbital, as between the atoms. Most metals' empty p shells aren't projected on, so their neighbours' counts and shares take in part of that weight.", "The d shells of La and Y are wide enough to take in part of the neighbours' states, so their weight in the filled states and at the Fermi level can be too high.", "The f shell of La is empty in the free atom, so its count is mixed in from other states, and its weight in the filled states and at the Fermi level depends much on the projection.", "These states are calculated without spin–orbit coupling, which would split Te 5p."], "values": {"filled_shells": {"La 5d": {"electrons_per_atom": 2.2, "centre_eV": null, "lower_mark_eV": null, "upper_mark_eV": -0.3}, "La 4f": {"electrons_per_atom": 0.2, "centre_eV": -2.48, "lower_mark_eV": -4.4, "upper_mark_eV": -0.2}, "Y 4d": {"electrons_per_atom": 2.2, "centre_eV": null, "lower_mark_eV": null, "upper_mark_eV": -0.3}, "Te 5s": {"electrons_per_atom": 1.6, "centre_eV": -12.44, "lower_mark_eV": -13.1, "upper_mark_eV": -11.8}, "Te 5p": {"electrons_per_atom": 4.5, "centre_eV": -4.13, "lower_mark_eV": -5.5, "upper_mark_eV": -2.8}}, "states_at_the_fermi_level_per_eV_per_atom": 0.38, "mean_states_per_eV_per_atom_in_ranges_from_the_fermi_level": {"−1.5 to 0 eV": 0.22, "−0.3 to 0 eV": 0.39, "0 to 0.3 eV": 0.51, "0 to 1.5 eV": 1.04}, "shares_at_the_fermi_level_percent": {"Y 4d": 67, "La 5d": 15, "Te 5p": 9, "La 4f": 1, "Te 5s": 1, "the rest": 6}, "states_at_the_fermi_level_per_eV_per_atom_of_its_element": {"La 5d": 0.88, "La 4f": 0.079, "Y 4d": 0.64, "Te 5s": 0.004, "Te 5p": 0.067}}, "structure": {"cell": {"a": 12.274}, "sites": [["La", "4a", 0, 0, 0], ["Y", "24d", 0, 0.25, 0.25], ["Te", "8c", 0.25, 0.25, 0.25], ["Te", "24e", 0.2633, 0, 0]], "relaxed_in": "r²SCAN+rVV10", "starting_structure": "a calculated one from the Alexandria database"}, "ground_state": {"method": "r²SCAN+rVV10", "program": "our DFT code", "energy_above_hull_meV_per_atom": 31, "magnetic_order": "none"}, "notes_on_the_results": {"notes": ["Part of La 5d lies far down, among the s bands, which pull its lower mark down to −9.2 eV, and can pull its centre too, which comes out at −3.31 eV, so neither is given as a value.", "Part of Y 4d lies far down, among the s bands, which pull its lower mark down to −9.3 eV, and can pull its centre too, which comes out at −3.47 eV, so neither is given as a value.", "Within 1.5 eV of the Fermi level the density of states, per eV and atom and averaged over about 0.1 eV, is highest (2.60) at the upper end of that range. Within 1.5 eV of the Fermi level it is lowest (0.015) at the lower end of that range."]}, "run_times": {"this_property": ["Our DFT code, r²SCAN+rVV10 single point with density of states (15 atoms, 5×5×5 k-mesh, 10×10×10 k-mesh for the density of states): 22 s on 16 vCPUs (AMD EPYC)."]}}